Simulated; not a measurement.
{"property": "XPS core-level shifts at a defect", "host": "crystalline InGaZnO₄, with Ga and Zn ordered in rows", "formula": "InGaZnO4", "space_group": "P2/m", "defect": "Si on a site of Ga next to a vacancy of Ga", "symbol": "Si_Ga–v_Ga(-2)", "charge": -2, "series": ["Core-level shifts of Si in crystalline InGaZnO₄, with Ga and Zn ordered in rows", "Core-level shifts of the host's atoms around a guest on a site of Ga next to a vacancy of Ga in crystalline InGaZnO₄, with Ga and Zn ordered in rows"], "method": "Every value is calculated by DFT, and not measured, in the plane-wave PAW program VASP 6.6.1. The cell has 168 sites, on a lattice from r²SCAN in our DFT code, with one mean-value k-point, a cutoff of 410 eV, a finer grid for the density than usual and the PAW files Ga_d_GW, In_d, O, Si_GW and Zn. The start is the lowest state of this charge in an earlier search of many sites, shapes and spins, in r²SCAN and HSE06. Its relaxation is in the meta-GGA r²SCAN, as a closed shell. That state's bonds, charges and core levels are used to choose at most three atoms, within 5.5 Å of the defect. On that structure, r²SCAN, the screened hybrid HSE06 and the GGA PBEsol give each one's binding energy as the difference of two total energies (ΔSCF), without and with a whole core hole. Its electron leaves the cell, the valence electrons relax, and the atoms and the other core electrons are held. The hole has no spin, and there is no spin–orbit coupling. Such an energy holds a constant of the PAW file, so only its shift is given, from a reference in the same supercell. Our own code aligns each cell with the perfect one by its far atoms' core levels, and takes out the potential of a charged defect's images, as Kumagai and Oba's point charges (Phys. Rev. B 89, 195205) in the crystal's calculated static permittivity. Bader charges are from critic2, with the smooth valence density summed in the whole density's basins, so they can differ from all-electron ones. The warm-ups start from neutral atoms' density, which in a charged cell draws a harmless warning from VASP's mixer (BRMIX).", "definitions": "A positive shift is to a higher binding energy. It's that between two peaks of one sample, with one Fermi level, in the limit of few defects. A defect that moves the Fermi level also moves all the peaks together, which isn't counted. A charged defect's own potential is counted, with no screening by free carriers or by a nearby defect of the other sign. The initial-state part is from the Kohn–Sham core level in the ground state, and the screening part is the rest, which is negative where the electrons screen the hole better than at the reference. The final state is the one that an SCF with a closed shell reached, and there are no satellites, widths or intensities. Few atoms lie beside a dilute defect, so a shift doesn't show that its peak could be seen. A small v is a vacancy.", "lab_check": "This method missed its lab check, whose mark was a mean miss of 25%. On 36 shifts of a host's atom with one or two known bonds changed, r²SCAN's mean miss was 0.63 eV, or 56% of the measured shifts' mean size (59% in HSE06 and 52% in PBEsol). Of the 34 that were measured at 0.3 eV or more, it gave 33 the right sign and 1 almost no shift, but it gave the smaller shift of Si–H in silicon the wrong sign. All are lines of O, C, Si, Ge or As, so no metal's line was checked, and none was measured at a lone defect in a bulk crystal. They are of the same bond at a surface, at an interface or in a film, where its strain, screening and charge differ. Our shift was too large in 13 of the 14 where our defect was charged (mostly O–H), and too small in 15 of the 22 where it was neutral. On 6 shifts between two forms of a guest, mostly in heavily doped or implanted samples, r²SCAN's mean miss was 2.55 eV (89%), with every sign right. Most of that miss is from two shifts in SiO₂ between forms of opposite charge, which it made about 2.5 times too large.", "known_error": "In our tests in r²SCAN, a cell about twice as large moved 35 shifts at 16 charged defects by a mean 0.02 eV (1.5% of their mean size) and at most 0.08, and 12 shifts at 6 neutral ones by a mean 0.04 eV (6%) and at most 0.15, at a deep defect in silicon. A cutoff of 600 eV with harder PAW files for the light elements moved 20 shifts by a mean 0.01 eV (0.7%). Like atoms' core levels in the perfect cells differ by up to 0.04 eV, and mostly by under 0.01, so a shift of under 0.1 eV means little. Searching 61 defects again, with three times the random moves, found a lower state at 7 of their 183 stable charges (4%).", "notes": ["In our tests on a few gas molecules, the frozen core of this PAW file for Si made Si 2p shifts about 10% larger than all-electron ΔSCF's in PySCF with bonds to F or Cl, and about 20% with bonds to O."], "lines": [{"line": "Si 2p", "atom": "Si1", "which": "the defect's own Si", "neighbours_in_r²SCAN": "4 O at 1.60 to 1.68 Å", "Bader_charge_in_r²SCAN_e": 3.2, "against": "the line of Si_Ga(+1) in the same crystal", "shift_eV": {"r²SCAN": -1.23, "HSE06": -1.25, "PBEsol": -1.18}, "agreement_between_methods": "The three methods agree on the sign. They span 0.07 eV, or 6% of their mean size.", "parts_in_r²SCAN_eV": {"initial_state": -1.26, "screening": 0.03}, "alignment_and_images_included_in_r²SCAN_eV": -0.91, "reference_sites_in_r²SCAN": [{"neighbours": "4 O at 1.64 to 1.67 Å", "Bader_charge_e": 3.2}]}, {"line": "O 1s", "atom": "O2", "which": "the O whose bonds the defect changes most, or one of several such, which is on or near a site of its own, 1.6 Å from the nearest part of the defect", "neighbours_in_r²SCAN": "1 Si at 1.60 Å and 2 Zn at 1.95 to 2.15 Å", "Bader_charge_in_r²SCAN_e": -1.5, "against": "the line of O on the same kind of site in the perfect crystal", "shift_eV": {"r²SCAN": -0.72, "HSE06": -0.77, "PBEsol": -0.74}, "shift_from_the_mean_line_of_all_its_sites_eV": {"r²SCAN": -0.46, "HSE06": -0.49, "PBEsol": -0.48}, "agreement_between_methods": "The three methods agree on the sign. They span 0.05 eV, or 7% of their mean size.", "parts_in_r²SCAN_eV": {"initial_state": -1.23, "screening": 0.51}, "alignment_and_images_included_in_r²SCAN_eV": -0.64, "reference_sites_in_r²SCAN": [{"share": 0.25, "neighbours": "2 Ga at 1.88 to 2.15 Å and 2 Zn at 1.97 to 1.98 Å", "Bader_charge_e": -1.3, "shift_from_the_mean_eV": 0.07}, {"is_this_atom's": true, "share": 0.25, "neighbours": "2 Ga at 1.89 to 1.90 Å and 2 Zn at 1.99 to 2.34 Å", "Bader_charge_e": -1.3, "shift_from_the_mean_eV": 0.27}, {"share": 0.25, "neighbours": "1 Zn at 1.98 Å and 3 In at 2.15 to 2.17 Å", "Bader_charge_e": -1.28, "shift_from_the_mean_eV": -0.24}, {"share": 0.25, "neighbours": "1 Ga at 1.94 Å and 3 In at 2.21 to 2.23 Å", "Bader_charge_e": -1.3, "shift_from_the_mean_eV": -0.1}]}, {"line": "O 1s", "atom": "O8", "which": "of the O at and around the defect, the one with the largest initial-state shift, which is on or near a site of its own, 2.2 Å from the nearest part of the defect", "neighbours_in_r²SCAN": "1 Ga at 1.80 Å and 2 Zn at 1.89 to 2.00 Å", "Bader_charge_in_r²SCAN_e": -1.26, "against": "the line of O on the same kind of site in the perfect crystal", "shift_eV": {"r²SCAN": -1.85, "HSE06": -1.93, "PBEsol": -1.76}, "shift_from_the_mean_line_of_all_its_sites_eV": {"r²SCAN": -1.59, "HSE06": -1.66, "PBEsol": -1.49}, "agreement_between_methods": "The three methods agree on the sign. They span 0.17 eV, or 9% of their mean size.", "parts_in_r²SCAN_eV": {"initial_state": -1.88, "screening": 0.03}, "alignment_and_images_included_in_r²SCAN_eV": -0.6, "reference_sites_in_r²SCAN": [{"share": 0.25, "neighbours": "2 Ga at 1.88 to 2.15 Å and 2 Zn at 1.97 to 1.98 Å", "Bader_charge_e": -1.3, "shift_from_the_mean_eV": 0.07}, {"is_this_atom's": true, "share": 0.25, "neighbours": "2 Ga at 1.89 to 1.90 Å and 2 Zn at 1.99 to 2.34 Å", "Bader_charge_e": -1.3, "shift_from_the_mean_eV": 0.27}, {"share": 0.25, "neighbours": "1 Zn at 1.98 Å and 3 In at 2.15 to 2.17 Å", "Bader_charge_e": -1.28, "shift_from_the_mean_eV": -0.24}, {"share": 0.25, "neighbours": "1 Ga at 1.94 Å and 3 In at 2.21 to 2.23 Å", "Bader_charge_e": -1.3, "shift_from_the_mean_eV": -0.1}]}], "structure_in_r²SCAN": {"shape": "One Si lies on a 5-fold site of Ga, with 4 O at 1.60 to 1.68 Å. A 5-fold site of Ga is empty, 3.39 Å from the Si. Of the host's other atoms, these have drawn together: In–O from 3.38 to 2.49 Å.", "largest_force_eV_per_Å": 0.03, "triplet_above_the_closed_shell_at_this_structure_and_k_point_eV": 2.4, "nearest_and_most_shifted_atoms": {"columns": "atom, x, y and z (Å from the defect's middle), Bader charge (e), and initial-state shift (eV; Ga 2p, O 1s, Si 2p and Zn 2p) from its own site in the perfect crystal, or for one of the defect's own atoms from its reference", "rows": ["Si1 -0.868 1.451 0.132 +3.20 -1.26", "O2 -1.055 -0.044 -0.422 -1.50 -1.23", "O3 0.529 2.233 -0.242 -1.51 -0.41", "O4 -0.852 1.404 1.811 -1.49 -0.10", "O5 -2.229 2.363 -0.240 -1.49 -0.08", "O6 2.641 -0.439 -0.601 -1.25 -1.83", "O7 0.812 -1.443 1.985 -1.23 -1.57", "O8 0.894 -3.570 -0.517 -1.26 -1.88", "O9 0.895 -1.388 -2.792 -1.29 -1.25", "O10 -0.755 1.521 -2.606 -1.30 -1.20", "Ga11 2.498 -0.497 -2.473 +1.92 -1.09", "Zn12 0.852 -3.333 -2.502 +1.34 -1.11", "Zn13 -0.771 -0.437 -2.514 +1.35 -0.92", "Zn14 2.410 1.356 -0.073 +1.33 -0.70", "Zn15 -4.079 1.377 -0.095 +1.33 -0.14", "Ga16 -2.406 4.281 -0.129 +1.93 -0.16"]}, "references": {"Si_Ga(+1)": "One Si lies 0.30 Å from a 5-fold site of Ga, with 4 O at 1.64 to 1.67 Å."}, "primitive_cell_Å": ["6.6346 0.0248 0.0275", "-1.6479 2.8543 0.0000", "1.6985 0.9806 8.6074"], "supercell_matrix": [[-2, -3, 1], [0, 3, -1], [-1, -3, -1]], "nearest_image_Å": 13.2}, "run_times": ["r²SCAN relaxation in VASP, with core levels and a triplet's single point, 2 runs (167 to 168 atoms): 1,553 to 2,055 s each on 16 vCPUs (AMD EPYC, Intel Xeon).", "r²SCAN relaxation of the perfect cell in VASP, with core levels (168 atoms): 1,183 s on 16 vCPUs (AMD EPYC).", "r²SCAN single point in VASP, and its Bader charges in critic2, 3 runs (167 to 168 atoms): 760 to 1,030 s each on 16 vCPUs (AMD EPYC, Intel Xeon).", "r²SCAN single points without a core hole and with each, in VASP, from a semilocal warm-up, 3 runs (167 to 168 atoms): 2,365 to 2,598 s each on 16 vCPUs (AMD EPYC).", "HSE06 single point without a core hole, in VASP, from a semilocal warm-up, 3 runs (167 to 168 atoms): 2,686 to 3,986 s each on 16 vCPUs (AMD EPYC, Intel Xeon).", "HSE06 single point with a core hole, in VASP, from a semilocal warm-up, 8 runs (167 to 168 atoms): 2,318 to 3,979 s each on 16 vCPUs (AMD EPYC, Intel Xeon).", "PBEsol single points without a core hole and with each, in VASP, from a semilocal warm-up, 3 runs (167 to 168 atoms): 1,102 to 3,202 s each on 16 vCPUs (AMD EPYC).", "PBEsol single point without a core hole, in VASP, from a semilocal warm-up (168 atoms): 293 s on 16 vCPUs (AMD EPYC)."]}